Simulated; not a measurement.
{"formula": "BaGaCr2O8", "space_group": "P-3", "property": "band gap", "method": {"name": "HSE06, without phonons or spin–orbit coupling", "program": "The DFT code, with its own PAW data", "known_error": "In our tests on 44 magnetic insulators of 3d metals, HSE06 missed the measured gap, mostly an edge of absorption, by 0.7 eV on average, and was usually too wide."}, "notes": ["HSE06 can hold up moments and open a false gap in a compound that is really a metal, as many with one d electron or a mixed valence are.", "The remaining notes are on the crystal's structure and ground state.", "r²SCAN+U can choose the wrong magnetic order, or give one to a crystal that really has none."], "caution": "The crystal's structure or ground state is in some doubt; see the notes after the results.", "values": {"band_gap_eV": 0.6, "gap_type": null, "least_direct_gap_eV": null, "sizes_of_the_largest_moments_within_atomic_spheres_μB": {"Cr": 0.78}}, "structure": {"cell": {"a": 5.167, "c": 7.332}, "sites": [["Ba", "1a", 0, 0, 0], ["Ga", "1b", 0, 0, 0.5], ["Cr", "2d", "1/3", "2/3", 0.2707], ["O", "2d", "1/3", "2/3", 0.0472], ["O", "6g", 0.067, 0.3263, 0.3364]], "relaxed_in": "r²SCAN+U (U = 1 eV on Cr)", "starting_structure": "a calculated one from the Alexandria database"}, "ground_state": {"method": "r²SCAN+U", "program": "dft", "energy_above_hull_meV_per_atom": 93, "band_gap_eV": 0.0, "magnetic_order": "ferromagnetic"}, "notes_on_the_results": {"notes": ["By itself the majority spin has a gap of 0.60 eV, and the minority spin one of 2.95.", "The band edges were sought over the whole zone, but the least direct gap wasn't.", "HSE06's state is the lowest that the DFT code found in a search among other orbitals, spin states and valences, in the ground state's cell and magnetic order.", "It lies 5.3 meV per atom below the state that HSE06 reaches without a search, which has no gap.", "Atoms of Cr whose moments are alike in size in r²SCAN+U, at about 0.44 μB, have from 0.06 to 0.78 μB in it.", "Its electrons have less symmetry than the structure, which wasn't relaxed in that state.", "A distortion would probably widen the gap.", "The search can miss a lower state, and doesn't try orders of the charges or orbitals that need a larger cell.", "The gap is from a k-mesh of 108 points, and changes by under 1% on one of 256.", "The structure was relaxed as a metal's, since r²SCAN+U leaves it no gap.", "The remaining notes are on the crystal's structure and ground state.", "In its magnetic order, a distortion strains the crystal by up to 0.6% and shifts atoms by up to 0.07 Å, which is averaged out in the structure that is given.", "The ground state's Fermi level lies about 0.3 eV above a gap of about 2.3 eV, with 1 electron between them for every 12 atoms.", "The crystal comes out as a metal with its U, which suits insulators: a U favours moments, and an order of charges or orbitals that would open a gap can be missed."]}, "run_times": {"this_property": ["HSE06 single point (12 atoms, 108 k-points, spin-polarised): 62 s on 16 vCPUs (Intel Xeon).", "HSE06 search for a lower state of the electrons (12 atoms, 108 k-points, spin-polarised): 12 min on 16 vCPUs (Intel Xeon).", "HSE06 single point with a search for the band edges (12 atoms, 108 k-points, spin-polarised): 47 s on 16 vCPUs (Intel Xeon).", "HSE06 single point with a search for the band edges, on a denser k-mesh (12 atoms, 256 k-points, spin-polarised): 2.4 min on 16 vCPUs (Intel Xeon).", "Together these used 4.3 vCPU-hours."]}}